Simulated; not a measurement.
{"formula": "Ho2SiO4S", "space_group": "Pbcm", "property": "electronic permittivity and Born charges", "method": {"name": "HSE06 perturbation theory, with the ions held, on the structure from r²SCAN", "program": "our DFT code", "known_error": "In our tests of HSE06 on 19 crystals without moments, the electronic permittivity was typically 2% from the measured one, and at worst 35% too low, but no tested crystal had 4f in the core."}, "notes": ["The indices and the reflectance, at normal incidence, hold well below the gap and above the vibrations, and the polarisability is by Clausius and Mossotti's relation. A single permittivity is a mean over directions, and the single index and the reflectance follow from the mean electronic permittivity. The principal indices are listed lowest first, and the birefringence is their spread.", "Tensors have x along a and y in the plane of a and b, and a Born tensor is that of the atom at its site's listed position, with a row for each direction of the field. An element's sites are numbered in the structure's order.", "The structure's stability wasn't tested in HSE06.", "The remaining notes are on the crystal's structure and ground state.", "Ho is calculated as trivalent, with its 4f electrons held in the core, so their moment and levels are left out. Its PAW file is pslibrary's, regenerated with an added f projector that was set by agreement with VASP.", "The gap in r²SCAN is usually too narrow, but the 4f levels that are left out, above all Pr's and Tb's, can really lie inside a wide gap, and make the real one narrower still."], "caution": "Some of these results are doubtful; see the notes after them.", "structure": {"cell": {"a": 6.016, "b": 6.866, "c": 10.594}, "sites": [["Ho", "4c", 0.1129, 0.25, 0], ["Ho", "4d", 0.3482, 0.528, 0.25], ["Si", "4c", 0.6182, 0.25, 0], ["O", "8e", 0.2182, 0.5669, 0.0294], ["O", "8e", 0.455, 0.2395, 0.6224], ["S", "4d", 0.0384, 0.8295, 0.25]], "relaxed_in": "r²SCAN", "starting_structure": "a measured one from the Crystallography Open Database"}, "values": {"electronic_permittivity": 4.14, "refractive_index": 2.03, "principal_refractive_indices": [2.013, 2.043, 2.046], "birefringence": 0.033, "reflectance_below_the_gap": 0.116, "electronic_polarisability_Å3_per_formula_unit": 13.4, "electronic_permittivity_tensor": [[4.05, 0, 0], [0, 4.18, 0], [0, 0, 4.18]], "born_charges_e": [{"site": "Ho1", "mean": 3.89, "tensor": [[3.68, 0, 0], [0, 3.87, 0.16], [0, 0.37, 4.11]]}, {"site": "Ho2", "mean": 3.91, "tensor": [[3.91, -0.13, 0], [0.06, 4.23, 0], [0, 0, 3.58]]}, {"site": "Si", "mean": 3.3, "tensor": [[3.67, 0, 0], [0, 2.83, -0.15], [0, -0.33, 3.41]]}, {"site": "O1", "mean": -2.24, "tensor": [[-2.09, -0.22, -0.06], [-0.31, -2.57, 0.21], [-0.07, 0.18, -2.07]]}, {"site": "O2", "mean": -2.2, "tensor": [[-2.5, -0.48, 0.1], [-0.35, -1.81, 0.08], [0.05, 0.08, -2.29]]}, {"site": "S", "mean": -2.21, "tensor": [[-2.09, 0.56, 0], [0.77, -2.16, 0], [0, 0, -2.38]]}]}, "ground_state": {"method": "r²SCAN", "program": "our DFT code", "energy_above_hull_meV_per_atom": 0, "magnetic_order_without_4f_moments": "none"}, "notes_on_the_results": {"notes": ["The field's k-mesh was a little too coarse. So HSE06's response is corrected by two thirds of the change that r²SCAN shows from that mesh to a converged one, since HSE06's electronic permittivity changed by about that share in our tests. Uncorrected, the mean electronic permittivity is 4.09."]}, "run_times": {"this_property": ["Our DFT code, HSE06 single point (32 atoms, 8 k-points): 78 s on 16 vCPUs (AMD EPYC).", "Our DFT code, HSE06 DFPT permittivity and Born charges with their ground state (32 atoms, 8 k-points): 16 min on 16 vCPUs (AMD EPYC).", "Our DFT code, r²SCAN DFPT permittivity and Born charges with their ground state, 2 runs (32 atoms): 92 s (8 k-points) and 4.0 min (24 k-points, 192-point k-mesh for the field's response in a reduced basis) on 16 vCPUs (AMD EPYC).", "Together these used 6.2 vCPU-hours."]}}